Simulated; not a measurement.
{"formula": "Bi4O5F2", "space_group": "P2_1", "property": "relaxed structure and formation energy", "method": {"name": "r²SCAN", "program": "dft", "known_error": "On oxides and halides in our tests, it missed measured formation enthalpies by 0.07 eV per atom and volumes by 1% on average. Its competing phases and elements may have used any of our builds. Put on one zero, their energies agreed within 0.13 meV per atom in nine of ten, but about one magnetic run in fifty ended in another state."}, "notes": ["The values with spin–orbit coupling rest on a further run, with no atom moved. All the others leave it out. In our tests on four compounds of Pb, formation energies lay 0.12 eV per atom below measured enthalpies on average without the coupling, and 0.03 below with it.", "The hull is built from a list of measured and predicted phases of these elements, in the same method. Most of those were relaxed by a learned potential and then loosely by DFT, which in a few left the potential's cell as it was.", "Without spin–orbit coupling, which lowers free atoms of Tl, Pb, Bi and Po, the cohesive energy is too high.", "A label such as Bi1 counts that element's sites, in the structure's order.", "The formation energy is relative to rhombohedral Bi, O₂ molecules and F₂ molecules.", "With spin–orbit coupling a gap in r²SCAN is usually too narrow, so it needn't be nearer the real one than the gap without."], "caution": "Some of these results are doubtful; see the notes after them.", "values": {"formation_energy_eV_per_atom": -1.624, "energy_above_hull_meV_per_atom": 22, "cohesive_energy_eV_per_atom": 3.9, "band_gap_eV": 3.31, "gap_is_direct": false, "least_direct_gap_eV": 3.37, "density_g_per_cm3": 8.04, "volume_Å3_per_atom": 17.92, "magnetic_order": "none", "formation_energy_with_spin_orbit_eV_per_atom": -1.46, "band_gap_with_spin_orbit_eV": 3.05, "least_direct_gap_with_spin_orbit_eV": 3.12, "dimensions_of_bonding": 3, "is_polar": true, "nearest_neighbours_Å": {"Bi–O": 2.09, "Bi–F": 2.47}, "neighbours": {"Bi1 and Bi2": "4 O at 2.20 to 2.32 Å and 3 F at 2.50 to 2.83 Å [1 more F at 3.11 to 3.13 Å]", "Bi3 and Bi6": "3 O at 2.09 to 2.13 Å and 1 F at 2.53 to 2.58 Å [BiO₃ trigonal pyramid]", "Bi4": "5 O at 2.20 to 2.57 Å and 2 F at 2.56 and 2.95 Å [1 more F at 3.09 Å]", "Bi5": "4 O at 2.15 to 2.31 Å and 2 F at 2.47 and 2.81 Å [1 more F at 3.18 Å]", "Bi7": "5 O at 2.17 to 2.43 Å and 1 F at 2.63 Å", "Bi8": "6 O at 2.16 to 2.64 Å", "O1, O2, O3 and O9": "4 Bi at 2.16 to 2.43 Å", "O4": "4 Bi (3 at 2.15 to 2.24 and 1 at 2.64 Å)", "O5": "3 Bi (1 at 2.13, 1 at 2.36 and 1 at 2.40 Å)", "O6 and O7": "2 Bi at 2.09 to 2.11 Å (122 to 125° apart)", "O8": "4 Bi at 2.17 to 2.47 Å", "O10": "3 Bi (1 at 2.13, 1 at 2.27 and 1 at 2.57 Å, the nearest two 121° apart)", "F1 and F3": "3 Bi at 2.47 to 2.81 Å", "F2": "4 Bi at 2.56 to 2.95 Å", "F4": "3 Bi (1 at 2.53, 1 at 2.56 and 1 at 2.73 Å)"}, "shortest_distances_of_other_pairs_Å": {"Bi–Bi": 3.5}, "lowest_mixture_of_other_formulas": [{"formula": "BiOF", "space_group": "Pbcm", "share_of_atoms": 0.545, "formation_energy_eV_per_atom": -1.946, "structure_is_by_analogy": true}, {"formula": "Bi2O3", "space_group": "P2_1/c", "share_of_atoms": 0.455, "formation_energy_eV_per_atom": -1.284, "structure_is_from": "the Materials Project"}], "energy_above_that_mixture_meV_per_atom": 22}, "structure": {"cell": {"a": 12.208, "b": 5.304, "c": 12.334, "beta": 99.2}, "sites": [["Bi", "2a", 0.0634, 0.0341, 0.4275], ["Bi", "2a", 0.1062, 0.0033, 0.7311], ["Bi", "2a", 0.2607, 0.5283, 0.2404], ["Bi", "2a", 0.2451, 0.5034, 0.5961], ["Bi", "2a", 0.2681, 0.5376, 0.8895], ["Bi", "2a", 0.422, 0.0214, 0.4037], ["Bi", "2a", 0.4204, 0, 0.0631], ["Bi", "2a", 0.4282, 1.0598, 0.762], ["O", "2a", 0.0855, 0.7755, 0.5782], ["O", "2a", 0.0847, 0.2702, 0.5803], ["O", "2a", 0.2546, 0.2624, 0.7429], ["O", "2a", 0.2538, 0.76, 0.7418], ["O", "2a", 0.3884, 0.6017, 0.1449], ["O", "2a", 0.3112, 0.1516, 0.268], ["O", "2a", 0.3647, 0.6472, 0.3833], ["O", "2a", 0.4207, 0.7695, 0.9173], ["O", "2a", 0.4201, 0.2814, 0.9072], ["O", "2a", 0.4478, 0.4452, 0.6876], ["F", "2a", -0.0509, 1.0645, 0.2263], ["F", "2a", 0.1179, 0.4769, 0.3721], ["F", "2a", 0.2216, -0.0332, 0.9452], ["F", "2a", 0.2782, 0.0563, 0.53]], "relaxed_in": "r²SCAN", "before_relaxation": {"source": "a calculated one from the Alexandria database", "space_group": "P2_1", "cell": {"a": 11.676, "b": 5.561, "c": 13.286, "beta": 95}, "sites": [["Bi", "2a", 0.0727, 0, 0.4341], ["Bi", "2a", 0.0945, 0.0229, 0.7189], ["Bi", "2a", 0.2365, 0.5281, 0.2058], ["Bi", "2a", 0.2618, 0.5008, 0.6118], ["Bi", "2a", 0.273, 0.509, 0.9066], ["Bi", "2a", 0.3828, 0.0498, 0.3572], ["Bi", "2a", 0.4064, 0.002, 0.0478], ["Bi", "2a", 0.4141, 0.9904, 0.7569], ["O", "2a", 0.0692, 0.7428, 0.5922], ["O", "2a", 0.0854, 0.2363, 0.5803], ["O", "2a", 0.2466, 0.2769, 0.7444], ["O", "2a", 0.2485, 0.7891, 0.734], ["O", "2a", 0.3123, 0.6319, 0.0698], ["O", "2a", 0.3351, 0.2015, 0.212], ["O", "2a", 0.3736, 0.6903, 0.298], ["O", "2a", 0.4176, 0.7842, 0.9023], ["O", "2a", 0.4259, 0.2869, 0.9127], ["O", "2a", 0.4442, 0.624, 0.6706], ["F", "2a", 0.0609, 0.8592, 0.265], ["F", "2a", 0.1781, 0.3335, 0.3723], ["F", "2a", 0.2145, 0.138, 0.9694], ["F", "2a", 0.3572, 0.1398, 0.5723]]}}, "notes_on_the_results": {"notes": ["DFT reaches this structure both by itself and after a learned potential has taken the relaxation's first steps. No distortion of lower symmetry was looked for, except any that an order of spins or orbitals brings, so the crystal may be unstable against one.", "The crystal's relaxation moved far from the starting structure.", "Through its 3 to 6 O and 0 to 3 F, each Bi shares faces with 0 to 2 Bi, edges with 0 to 6 Bi, and corners with 3 to 7 Bi.", "The BiOF in the mixture lies 2 meV per atom below a measured form, which is in space group P4/nmm (COD 1008842).", "Another structure of this formula, one from the Materials Project in space group Pnma, lies 22 meV per atom above the crystal.", "No moments survive from a start with parallel spins.", "The band gap is indirect, from the zone-boundary point k = (0, 0.5, 0.5) to a point near k = (0.01, 0.34, 0.34). At their nearest, the two edges' k-points lie 0.21 Å⁻¹ apart. The least direct gap lies at a point near k = (0.11, 0.4, −0.4). Here k is in the reciprocal axes of the conventional cell.", "Its band edges weren't searched for again with spin–orbit coupling, so its gap with that may be too wide.", "Without spin–orbit coupling, a wide gap in r²SCAN of an oxide of Bi is typically within about 10% of the measured edge of absorption."]}, "run_times": {"relaxation_and_ground_state": ["The learned potential PET-MAD, first guess at the structure, which DFT may not use (44 atoms): 25 s on 4 vCPUs (AMD EPYC).", "r²SCAN single point, 2 runs (44 atoms, 12 k-points, spin-polarised): 18 to 49 s each on 16 vCPUs.", "r²SCAN single point (44 atoms, 8 k-points): 51 s on 4 vCPUs (Intel Xeon).", "r²SCAN relaxation, 4 runs (44 atoms): from 17 s (8 k-points, 2 steps) to 2.5 min (12 k-points, 20 steps) on 16 vCPUs, summing to 5.5 min.", "r²SCAN single point with band energies, 3 runs (44 atoms, 12 k-points): from 42 s (bands at 45 k-points) to 90 s (bands at 42 k-points) on 16 vCPUs, summing to 3.0 min.", "r²SCAN+SOC single point with band energies (44 atoms, 8 k-points, bands at 13 k-points): 2.0 min on 16 vCPUs (Intel Xeon).", "Together these used 3.2 vCPU-hours."]}}